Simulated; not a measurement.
{"formula": "Cu2WS4", "space_group": "I-42m", "property": "point defect", "of": {"defect": "interstitial S"}, "method": {"name": "r²SCAN+rVV10 supercell at one k-point, searched from several starting structures in PBEsol, corrected for its size, and set against HSE06's band edges", "program": "VASP 6.6.1, with our DFT code for the band edges and the permittivity, and pydefect 0.10.1 for the correction"}, "notes": ["Charges from +2 to −2 were calculated, in a supercell of 56 atoms whose images lie 10.8 Å apart. There, at one mean-value k-point, away from Γ, VASP relaxed 17 defect structures with PBEsol, and then, with r²SCAN+rVV10, the best at each charge that the defect held. A relaxation stops, often at its first step in the second functional, once it is predicted to gain under 4 meV more in the first or 8 meV in the second, and that gain is counted. One that runs out of steps may have up to 50 meV left. The size correction (after Kumagai and Oba) uses a static permittivity of 5.0 to 7.5 by axis.", "The remaining notes are on the crystal's structure and ground state.", "r²SCAN+rVV10 puts Cu's and Ag's filled d levels too high, so such a compound's gap is typically 0.6 to 1.1 eV too narrow, and can close."], "caution": "Some of these results are doubtful; see the notes after them.", "structure": {"cell": {"a": 5.393, "c": 10.119}, "sites": [["Cu", "4c", 0, 0.5, 0], ["W", "2a", 0, 0, 0], ["S", "8i", 0.239, 0.239, 0.1274]], "relaxed_in": "r²SCAN+rVV10", "starting_structure": "a measured one from the Crystallography Open Database"}, "values": {"host_band_gap_eV": 2.33, "stable_charges": [1, 0, -1], "transition_levels": [{"charges": "+1/0", "above_valence_band_eV": 0.48, "below_conduction_band_eV": 1.85}, {"charges": "0/-1", "above_valence_band_eV": 2.32, "below_conduction_band_eV": 0.01}], "formation_energy_with_fermi_level_at_valence_band_top_eV": {"+2": 1.45, "+1": 1.04, "0": 1.51, "-1": 3.84, "-2": 7.07}, "formation_energy_with_fermi_level_in_mid_gap_eV": 1.51, "growth_for_these_energies": {"favours_the_defect": "most", "chemical_potentials_from_elements_at_0_K_eV": {"S": -0.06}, "in_equilibrium_with": ["the phases into which the crystal would decompose, in its place", "solid CuS from our own calculations", "solid CuS₂ from the Materials Project"]}, "opposite_growth": {"chemical_potentials_from_elements_at_0_K_eV": {"S": -0.41}, "in_equilibrium_with": ["the phases into which the crystal would decompose, in its place", "solid CuS from our own calculations", "solid Cu₃S₂ (structure by analogy)"], "adds_to_formation_energy_eV": 0.35}, "unpaired_electrons": {"+1": 1, "0": 0, "-1": 1}, "capture_of_a_carrier": {"charge_before": 1, "captures": "electron", "zero_phonon_line_eV": 1.85, "relaxation_energy_eV": 0.06, "mean_phonon_energy_meV": null, "huang_rhys_factor": null, "classical_barrier_to_nonradiative_capture_eV": null, "emission_peak_if_radiative_eV": 1.79, "emission_width_at_300_K_eV": 0.13}}, "ground_state": {"method": "r²SCAN+rVV10", "program": "our DFT code", "energy_above_hull_meV_per_atom": 39, "magnetic_order": "none"}, "repeats": [{"of": "the study of a defect", "report": ["Where the record gives no value, any figure that this repeat has for it isn't a value either.", "With r²SCAN+rVV10, our DFT code recomputed the charge states that are stable or nearly so, on VASP's structures, with its own PAW files and elemental energies. The conditions of growth, the permittivity and HSE06's shift of the band edges weren't recomputed. Our DFT code's orbitals weren't examined, so VASP's runs decide which states count, and which of them move with a band edge. VASP's values are in brackets. Counting from the valence-band top, it has (+1/0) at 0.48 eV, where VASP has (+1/0) at 0.48 eV; (0/−1) at 2.32 eV. The defect's formation energy in mid-gap is 1.52 eV (1.52 eV), and its cost there from its element is 1.46 eV (1.45 eV), and its emission peaks at 1.79 eV (1.79 eV). The band is 0.13 eV wide (0.13 eV) at 300 K. The light is that of the transition that was picked from VASP's levels, and its relaxation is 0.06 eV (0.06 eV).", "The repeat doesn't remove any doubt that the notes give."], "run_times": {"this_calculation": ["Our DFT code, r²SCAN+rVV10 single point, 5 runs (1 k-point): from 16 s (57 atoms) to 34 s (57 atoms, spin-polarised, charged cell) on 4 vCPUs (AMD EPYC), summing to 2.0 min.", "pydefect, finite-size charge corrections, 3 runs: 2 s each on 4 vCPUs (AMD EPYC), summing to 6 s.", "Our DFT code, r²SCAN+rVV10 single point with band energies, 2 runs (7 atoms, 147 k-points): 7 s (bands at 4 k-points) and 9 s (bands at 26 k-points) on 4 vCPUs (AMD EPYC).", "Together these used 9.6 vCPU-minutes."]}}], "notes_on_the_results": {"notes": ["Aligned by the mean electrostatic potential, HSE06's valence-band top lies 0.50 eV below r²SCAN+rVV10's, and its conduction-band bottom 0.23 eV above r²SCAN+rVV10's, whose gap is 1.60 eV with the supercell's settings. These values leave out spin–orbit coupling, which narrows the ground state's gap by 0.02 eV. Unless it is said below, a deep level stays put while those edges move, so its depth changes by that edge's shift.", "At a charge of −1, with one unpaired electron and 52% of the atoms' spin on one W, it has 1 S at 2.07 Å and 1 W at 2.39 Å, and one S atom has moved 1.1 Å away from it. At a charge of 0, it has 1 S at 2.07 Å and 1 W at 2.37 Å, and one S atom has moved 1.1 Å away from it. At a charge of +1, with one unpaired electron and 53% of the atoms' spin on two S and two Cu, it has 1 S at 2.04 Å and 1 W at 2.38 Å, and one S atom has moved 1.1 Å away from it.", "At a charge of +2 it or the atoms near it can rearrange, but the best such structure that was found misses being stable by 0.41 eV where it comes nearest: it has 1 S at 2.14 Å, 2 Cu at 2.37 Å and 1 W at 2.51 Å.", "These energies put the crystal 39 meV per atom above its competing phases of other formulas, so it is taken as level with them, which narrows the chemical potentials' range or fixes them. From its element at 0 K, whatever else that would form, it costs 0.06 eV less.", "At a charge of +1 the defect can capture an electron from the conduction-band bottom, which frees 1.85 eV. The atoms then move, by 1.8 amu^½ Å in mass-weighted distance, and give 0.06 eV to phonons, so the emission peaks at 1.79 eV. They relax too little within the cell for the phonons' energy to be told from noise, but by a classical estimate the band is 0.13 eV wide at half its height at 300 K. As it came, that energy is 34 meV, for a Huang–Rhys factor of 1.7, which is only for information. The two states' parabolas cross 14.4 eV up, which is the classical barrier to capture without light. Any error in HSE06's gap passes into these energies. With so little relaxation the barrier can't be told from noise either. In our tests in GaN, this method's emission peaks were 0.15 to 0.9 eV too low.", "At a charge of −2, where it isn't stable, the last carriers may be the band's own, which only so small a cell holds near the defect. The level (+1/0) lies inside r²SCAN's own valence band, and would leave the gap if it moved with that edge to HSE06's. The level (0/−1) lies inside r²SCAN's own conduction band, and would leave the gap if it moved with that edge to HSE06's. The level (0/−1) lies so near the conduction-band bottom that the charge −1 may not be stable. Each charge's spin was chosen at a k-point that splits degenerate levels, and in PBEsol unless another came close there, so a higher one may be the true one. Only its likeliest places were calculated, so a lower one may have been missed. Only the nearest neighbours are listed, so longer bonds may be left out."], "on_the_method": {"known_error": "This sort of defect wasn't checked systematically, but donors' levels deeper than 0.1 eV were 0.4 eV from measured ones on average, and anion vacancies' 0.6 eV; formation energies were 0.5 eV off for Schottky and Frenkel pairs, nearly all in halides, and a like calculation of neutral oxygen vacancies was 0.8 eV off."}}, "run_times": {"this_property": ["Our DFT code, r²SCAN single point, 2 runs (7 atoms): 7 s (75 k-points) and 10 s (245 k-points) on 4 vCPUs (AMD EPYC).", "Our DFT code, r²SCAN single point with band energies, 3 runs (7 atoms, 75 k-points): from 9 s (bands at 12 k-points) to 14 s (bands at 63 k-points) on 4 vCPUs (AMD EPYC), summing to 34 s.", "Our DFT code, HSE06 single point with band energies (7 atoms, 75 k-points, bands at 5 k-points): 45 s on 16 vCPUs (AMD EPYC).", "Our DFT code, r²SCAN single point with band energies (7 atoms, 147 k-points, bands at 4 k-points): 9 s on 4 vCPUs (AMD EPYC).", "Our DFT code, r²SCAN DFPT Γ-point phonons, permittivity and Born charges with their ground state (7 atoms, 5×5×5 k-mesh, further k-points of its own for the field's response): 22 s on 16 vCPUs (AMD EPYC).", "pydefect, finite-size charge corrections, 17 runs: 2 to 3 s each on 4 vCPUs (AMD EPYC), summing to 39 s.", "Its runs, timed or not, include those on the perfect crystal, and any on an element, but not those behind its hull of competing phases."]}}